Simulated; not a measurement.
{"series": "Permittivity and gap: rutile TiO₂ with n times 1 Zn for Ti and 1 interstitial Zn, in the lowest arrangement found, stress-free", "what_changes": "the share", "about": "These values are gathered from the members' own records, and the series may have further members that aren't given here. A pair of members is compared in the methods that have both. The methods disagree on it if two put it in opposite orders, each by more than any stated margin, and it's otherwise too close to tell if one is within that margin. Signs are counted likewise. A percentage is null where the mean size is within the margin. Agreement between methods doesn't show that they're right.", "quantities": [{"quantity": "1000 over the mean static permittivity", "methods_and_checks": [{"for": ["n = 0"], "about": "DFT in VASP at 0 K, in small ordered cells, from structures that the learned potential PET-MAD proposed. Each functional has its own relaxations. A ferroelectric cell's permittivity is that of one frozen domain. So a dopant or strain that makes it more polar can lower it here, and yet raise it at room temperature, by bringing the Curie point nearer. No such permittivity has a check against measurements. Of the checks against measurements that bear on such cells, r²SCAN+rVV10 passed 1 and missed 2, as the members' records say. Undoped rutile TiO₂ is much too soft here. Its permittivity in r²SCAN+rVV10 is about 270 along a and 440 along c, against a measured 90 and 167 at room temperature, and 115 and 251 at 4 K (Samara and Peercy). So it probably turns polar too readily with strain or dopants. In PBEsol even the stress-free crystal distorts, by its vibration at (½, ½, ¼), which the real one doesn't."}, {"for": ["n = 1 in 16 formula units, Ti₁₅Zn₂O₃₂", "n = 1 in 8 formula units, Ti₇Zn₂O₁₆"], "about": "DFT in VASP at 0 K, in small ordered cells, from structures that the learned potential PET-MAD proposed. Each functional has its own relaxations. A ferroelectric cell's permittivity is that of one frozen domain. So a dopant or strain that makes it more polar can lower it here, and yet raise it at room temperature, by bringing the Curie point nearer. No such permittivity has a check against measurements. Of the checks against measurements that bear on such cells, r²SCAN+rVV10 passed 1 and missed 3, as the members' records say. It missed the check of changes with doping and alloying. A doped cell is one arrangement in one shape of cell, either of which can decide the sign of a change. Undoped rutile TiO₂ is much too soft here. Its permittivity in r²SCAN+rVV10 is about 270 along a and 440 along c, against a measured 90 and 167 at room temperature, and 115 and 251 at 4 K (Samara and Peercy). So it probably turns polar too readily with strain or dopants. In PBEsol even the stress-free crystal distorts, by its vibration at (½, ½, ¼), which the real one doesn't."}], "members": [{"member": "n = 0", "note": "Its own record lists a doubt.", "r²SCAN+rVV10": 3.1, "PBEsol": 2.1, "LDA": 4.1}, {"member": "n = 1 in 16 formula units, Ti₁₅Zn₂O₃₂", "note": "By formal charges, its ions' shifts give a polarisation in µC/cm² of 4 in r²SCAN+rVV10, 4 in PBEsol and 2.5 in the LDA. Its own record lists a doubt.", "r²SCAN+rVV10": 8.8, "PBEsol": 6.9, "LDA": 8.6}, {"member": "n = 1 in 8 formula units, Ti₇Zn₂O₁₆", "note": "By formal charges, its ions' shifts give a polarisation in µC/cm² of 6.4 in r²SCAN+rVV10, 9 in PBEsol and 12 in the LDA. The rutile cell ends in another form in PBEsol than in r²SCAN+rVV10 and the LDA, so their values are for different structures, in which some distances differ by about 0.9 Å or more, even at one volume. Its own record lists a doubt.", "r²SCAN+rVV10": 7.7, "PBEsol": 24.2, "LDA": 9.5}], "agreement": {"margin": 0.3, "all methods": {"on_each_member's_sign": {"agree": 3, "disagree": 0}, "on_each_pair's_order": {"agree": 2, "disagree": 1}}, "PBEsol against r²SCAN+rVV10": {"on_each_member's_sign": {"agree": 3, "disagree": 0}, "on_each_pair's_order": {"agree": 2, "disagree": 1}, "mean_difference": 4.53, "mean_absolute_difference_as_percent_of_the_mean_size": 99.0, "mean_absolute_difference_in_changes_between_members_as_percent_of_their_mean_size": 322.8}, "LDA against r²SCAN+rVV10": {"on_each_member's_sign": {"agree": 3, "disagree": 0}, "on_each_pair's_order": {"agree": 2, "disagree": 1}, "mean_difference": 0.867, "mean_absolute_difference_as_percent_of_the_mean_size": 15.3, "mean_absolute_difference_in_changes_between_members_as_percent_of_their_mean_size": 35.1}}}, {"quantity": "the permittivity between fields of ±1 MV/cm along the most polarisable axis", "methods_and_checks": [{"for": ["n = 0"], "about": "DFT in VASP at 0 K, in small ordered cells, from structures that the learned potential PET-MAD proposed. Each functional has its own relaxations. Of the checks against measurements that bear on such cells, r²SCAN+rVV10 passed none and missed 1, as the members' records say."}, {"for": ["n = 1 in 16 formula units, Ti₁₅Zn₂O₃₂", "n = 1 in 8 formula units, Ti₇Zn₂O₁₆"], "about": "DFT in VASP at 0 K, in small ordered cells, from structures that the learned potential PET-MAD proposed. Each functional has its own relaxations. Of the checks against measurements that bear on such cells, r²SCAN+rVV10 passed none and missed 1, as the members' records say. A doped cell is one arrangement in one shape of cell, either of which can decide the sign of a change."}], "members": [{"member": "n = 0", "note": "Its own record lists a doubt.", "r²SCAN+rVV10": 304.0, "PBEsol": 415.0, "LDA": 272.0}, {"member": "n = 1 in 16 formula units, Ti₁₅Zn₂O₃₂", "note": "Its own record lists a doubt.", "r²SCAN+rVV10": 138.0, "PBEsol": 171.0, "LDA": 146.0}, {"member": "n = 1 in 8 formula units, Ti₇Zn₂O₁₆", "note": "The rutile cell ends in another form in PBEsol than in r²SCAN+rVV10 and the LDA, so their values are for different structures, in which some distances differ by about 0.9 Å or more, even at one volume. Its own record lists a doubt.", "r²SCAN+rVV10": 187.0, "PBEsol": 49.7, "LDA": 125.0}], "agreement": {"margin": 8.2, "all methods": {"on_each_member's_sign": {"agree": 3, "disagree": 0}, "on_each_pair's_order": {"agree": 2, "disagree": 1}}, "PBEsol against r²SCAN+rVV10": {"on_each_member's_sign": {"agree": 3, "disagree": 0}, "on_each_pair's_order": {"agree": 2, "disagree": 1}, "mean_difference": 2.23, "mean_absolute_difference_as_percent_of_the_mean_size": 44.7, "mean_absolute_difference_in_changes_between_members_as_percent_of_their_mean_size": 149.6}, "LDA against r²SCAN+rVV10": {"on_each_member's_sign": {"agree": 3, "disagree": 0}, "on_each_pair's_order": {"agree": 2, "disagree": 1}, "mean_difference": -28.7, "mean_absolute_difference_as_percent_of_the_mean_size": 16.2, "mean_absolute_difference_in_changes_between_members_as_percent_of_their_mean_size": 42.2}}}, {"quantity": "the gap, in eV", "methods_and_checks": [{"for": ["n = 0"], "about": "DFT in VASP at 0 K, in small ordered cells, from structures that the learned potential PET-MAD proposed. Each functional has its own relaxations, but for the hybrids and any G₀W₀, which are on the r²SCAN+rVV10 structures. Of the checks against measurements that bear on such cells, HSE06 passed 1 and missed none, as the members' records say."}, {"for": ["n = 1 in 16 formula units, Ti₁₅Zn₂O₃₂", "n = 1 in 8 formula units, Ti₇Zn₂O₁₆"], "about": "DFT in VASP at 0 K, in small ordered cells, from structures that the learned potential PET-MAD proposed. Each functional has its own relaxations, but for the hybrids and any G₀W₀, which are on the r²SCAN+rVV10 structures. Of the checks against measurements that bear on such cells, HSE06 passed 1 and missed none, as the members' records say. A doped cell is one arrangement in one shape of cell, either of which can decide the sign of a change."}], "members": [{"member": "n = 0", "note": "Its own record lists a doubt.", "r²SCAN+rVV10": 2.21, "PBEsol": 1.87, "LDA": 1.84, "HSE06": 3.4, "dielectric-dependent hybrid": 3.0, "G₀W₀": 3.56}, {"member": "n = 1 in 16 formula units, Ti₁₅Zn₂O₃₂", "note": "Its own record lists a doubt.", "r²SCAN+rVV10": 2.16, "PBEsol": 1.84, "LDA": 1.79, "HSE06": 3.39, "dielectric-dependent hybrid": 3.09}, {"member": "n = 1 in 8 formula units, Ti₇Zn₂O₁₆", "note": "The rutile cell ends in another form in PBEsol than in r²SCAN+rVV10 and the LDA, so their values are for different structures, in which some distances differ by about 0.9 Å or more, even at one volume. Its own record lists a doubt.", "r²SCAN+rVV10": 2.41, "PBEsol": 2.44, "LDA": 2.04, "HSE06": 3.65, "dielectric-dependent hybrid": 3.4}], "agreement": {"margin": 0.02, "all methods": {"on_each_member's_sign": {"agree": 3, "disagree": 0}, "on_each_pair's_order": {"agree": 2, "disagree": 1}}, "PBEsol against r²SCAN+rVV10": {"on_each_member's_sign": {"agree": 3, "disagree": 0}, "on_each_pair's_order": {"agree": 3, "disagree": 0}, "mean_difference": -0.21, "mean_absolute_difference_as_percent_of_the_mean_size": 10.2, "mean_absolute_difference_in_changes_between_members_as_percent_of_their_mean_size": 148.0}, "LDA against r²SCAN+rVV10": {"on_each_member's_sign": {"agree": 3, "disagree": 0}, "on_each_pair's_order": {"agree": 3, "disagree": 0}, "mean_difference": -0.37, "mean_absolute_difference_as_percent_of_the_mean_size": 16.4, "mean_absolute_difference_in_changes_between_members_as_percent_of_their_mean_size": 0.0}, "HSE06 against r²SCAN+rVV10": {"on_each_member's_sign": {"agree": 3, "disagree": 0}, "on_each_pair's_order": {"agree": 2, "disagree": 0, "too_close_to_tell": 1}, "mean_difference": 1.22, "mean_absolute_difference_as_percent_of_the_mean_size": 54.0, "mean_absolute_difference_in_changes_between_members_as_percent_of_their_mean_size": 20.0}, "dielectric-dependent hybrid against r²SCAN+rVV10": {"on_each_member's_sign": {"agree": 3, "disagree": 0}, "on_each_pair's_order": {"agree": 2, "disagree": 1}, "mean_difference": 0.903, "mean_absolute_difference_as_percent_of_the_mean_size": 40.0, "mean_absolute_difference_in_changes_between_members_as_percent_of_their_mean_size": 80.0}}}]}